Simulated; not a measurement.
{"formula": "CuPd2O5", "space_group": "C2/c", "property": "magnetic ground state among collinear orders", "method": {"name": "r²SCAN", "program": "dft", "known_error": "On insulators without a U in our tests, it told rightly whether a magnet has a net moment or is an antiferromagnet in 124 of 135, missed measured ordered moments by 0.4 μB on average, and gave an order to 9 of 22 that really have none. Its competing phases and elements may have used any of our builds. Put on one zero, their energies agreed within 0.13 meV per atom in nine of ten, but about one magnetic run in fifty ended in another state."}, "notes": ["The moments are spins alone, and a site's is that within a sphere whose radius is about 0.4 of its atom's shortest bond.", "A label such as O1 counts that element's sites, in the structure's order.", "r²SCAN binds monovalent Cu in oxides too weakly against divalent Cu and the metal, by about 0.1 eV for each Cu atom in our test against measurement. So it makes Cu₂O unstable against CuO and Cu, though the real one is stable."], "caution": "Some of these results are doubtful; see the notes after them.", "structure": {"cell": {"a": 10.551, "b": 5.057, "c": 6.988, "beta": 113.59}, "sites": [["Cu", "4a", 0, 0, 0], ["Pd", "8f", 0.1862, 0.4965, 0.3806], ["O", "4e", 0, 0.3075, 0.25], ["O", "8f", 0.1299, 0.1549, 0.9369], ["O", "8f", 0.1874, 0.3092, 0.6299]], "relaxed_in": "r²SCAN", "starting_structure": "a calculated one from the Open Quantum Materials Database"}, "values": {"magnetic_order": "antiferromagnetic", "kind_of_order_is_decided_in_this_method": false, "net_moment_μB_per_formula_unit": 0.0, "site_moments_μB": {"Cu": [0.54, -0.54], "O1": [0.14, -0.14], "O2": [0.08, -0.08]}, "list_of_orders": [{"order": "the ground state's order (spins opposed in none of the Cu–Cu pairs at 3.49 Å, none at 5.06 Å, all at 5.63 Å and all at 5.85 Å)", "energy_meV_per_magnetic_atom": -0.4}, {"order": "parallel spins", "energy_meV_per_magnetic_atom": 0}, {"order": "spins opposed in half of the Cu–Cu pairs at 3.49 Å, none at 5.06 Å, half at 5.63 Å and none at 5.85 Å", "energy_meV_per_magnetic_atom": 0.4}, {"order": "spins opposed in all of the Cu–Cu pairs at 3.49 Å, none at 5.06 Å, all at 5.63 Å and none at 5.85 Å", "energy_meV_per_magnetic_atom": 1.1}]}, "ground_state": {"method": "r²SCAN", "program": "dft", "energy_above_hull_meV_per_atom": 81}, "notes_on_the_results": {"notes": ["By their coarse meshes of k-points, the list's energies can be several meV off.", "The magnetic order is undecided, since the lowest states are too close to rank with confidence. One of them has a net moment of 1.0 μB per formula unit, and the values are for another. Spins are parallel out to 5.06 Å, and opposed in all of the Cu–Cu pairs at 5.63 Å and in all at 5.85 Å. The spins form alternating (100) layers, 4.8 Å apart.", "This is the lowest state found from ten collinear starts. The list's distances and energies, per Cu, are from rougher runs with fewer k-points, on the structure relaxed from parallel spins. With the full k-points, and relaxed only where that promised a gain, this state lies 0.4 meV per Cu below parallel spins. Relaxing this order promised next to no gain, so its structure is the one to which the parallel start relaxed. The gap depends on the order: in r²SCAN and on the same k-points, another state, with a net moment of 1.0 μB per formula unit, has a gap that is 0.10 eV narrower. The list leaves out further states, from +1.2 up.", "Without a U, the gap in r²SCAN of a compound with moments on an open d shell can be several times too narrow."]}}